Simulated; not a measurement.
{"formula": "KZnVCl6", "space_group": "C2/c", "property": "effective masses", "method": {"name": "r²SCAN+U+rVV10 without spin–orbit coupling or phonons, as the bare bands' conductivity masses, averaged over each edge's carriers at 300 K", "program": "The DFT code and BoltzTraP2 26.3.1"}, "notes": ["A carrier's mass is the harmonic mean over directions.", "The distance to the next band is the least at one k-point, among the states within 0.1 eV of the edge.", "The masses are averaged over magnetic domains.", "The moments are held in their order, which a real crystal may have lost at 300 K. Another order, even of nearly the same energy, can halve or double a heavy mass.", "Values are capped at 50 mₑ. A heavier mass is only rough, and the interpolation's noise can make it far too light.", "These masses can depend strongly on the U, and with the same U two codes differed by a quarter in one of our tests. Real carriers in such a crystal may hop as small polarons, which are left out.", "The remaining notes are on the crystal's structure and ground state.", "In our tests on five chlorides and bromides, the gap in r²SCAN with a U was up to 1.5 eV too narrow.", "r²SCAN+U+rVV10 can choose the wrong magnetic order, or give one to a crystal that really has none.", "With a U, an order of the d orbitals can distort a crystal far more than it really does."], "caution": "Some of these results are doubtful; see the notes after them.", "structure": {"cell": {"a": 6.306, "b": 10.852, "c": 13.528, "beta": 90.72}, "sites": [["K", "4a", 0, 0, 0], ["Zn", "4e", 0, 0.3319, 0.25], ["V", "4e", 0, 0.6678, 0.25], ["Cl", "8f", 0.1239, 0.4977, 0.8534], ["Cl", "8f", 0.1801, 0.1886, 0.8527], ["Cl", "8f", 0.1898, 0.1818, 0.3512]], "relaxed_in": "r²SCAN+U+rVV10 (U = 1 eV on V)", "starting_structure": "a calculated one from the Alexandria database"}, "values": {"electron_mass_mₑ": 31, "electron_masses_by_direction_mₑ": {"along b": 15, "along a": 35, "along c": "over 50"}, "electron_density_of_states_mass_mₑ": 12, "effective_density_of_conduction_states_at_300_K_per_cm3": 1e+21, "distance_to_the_next_conduction_band_of_its_spin_eV": 0.0, "hole_mass_mₑ": 15, "hole_masses_by_direction_mₑ": {"along b": 7.5, "along a": 22, "along c": "over 50"}, "hole_density_of_states_mass_mₑ": 11, "effective_density_of_valence_states_at_300_K_per_cm3": 9.5e+20, "distance_to_the_next_valence_band_of_its_spin_eV": 0.0}, "ground_state": {"method": "r²SCAN+U+rVV10", "program": "dft", "energy_above_hull_meV_per_atom": 17, "magnetic_order": "antiferromagnetic"}, "notes_on_the_results": {"notes": ["Electrons: 15.0 mₑ along b, 35.0 along a and 600 along c, with a harmonic mean of 30.9. Their density-of-states mass, with all bands and valleys, is 12.0 mₑ. At the edge's own wavevector, the next band of its spin lies 0.02 eV higher. Among the states within 0.1 eV of the edge, that vertical distance falls to zero.", "Holes: 7.52 mₑ along b, 21.5 along a and 68 along c, with a harmonic mean of 15.5. Their density-of-states mass, with all bands and valleys, is 11.3 mₑ. At the edge's own wavevector, the next band of its spin lies 0.03 eV lower. Among the states within 0.1 eV of the edge, that vertical distance falls to zero.", "The gap of these bands, 1.59 eV, is well under HSE06's, 3.02, but HSE06 can overstate the gaps of such compounds, so either may be the nearer.", "The magnetic cell is twice as large as the crystal's primitive cell. That folds the bands, so the next band can be the same one, brought from another wavevector.", "The remaining notes are on the crystal's structure and ground state.", "The crystal's relaxation began in space group P-31c with 18 atoms in the primitive cell, and didn't keep that symmetry."], "on_the_method": {"known_error": "We have no test on magnets or on bands as narrow as its electrons' and holes', whose masses depend strongly on the functional and the U, and whose real carriers often hop as small polarons."}}, "run_times": {"this_property": ["r²SCAN+U+rVV10 single point with band energies, 7 runs (36 atoms, 54 k-points, spin-polarised): from 65 s (bands at 1 k-point) to 7.7 min (bands at 160 k-points) on 16 vCPUs (Intel Xeon), summing to 29 min.", "BoltzTraP2, band interpolation and Boltzmann transport (36 atoms, 12 bands, 179 irreducible k-points): 3 s on 4 vCPUs (AMD EPYC).", "Together these used 7.7 vCPU-hours."]}}